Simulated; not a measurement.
{"formula": "VMoRuPt", "space_group": "Pmmm", "property": "plasma frequency and Fermi velocity", "method": {"name": "r²SCAN", "program": "The DFT code and BoltzTraP2 26.3.1", "known_error": "In our tests on 28 metals, its plasma frequencies missed the measured ones by 13% in the median and were mostly too high, most of all in the magnets Fe and FeSn, at 1.7 and 2.6 times the measured."}, "notes": ["BoltzTraP2 interpolated the bands from 559 irreducible k-points. The sums over the Fermi surface are at 300 K, without spin–orbit coupling. The plasma frequency is Drude's, unscreened. All electrons are taken to have one mean free path λ, which isn't calculated. Correlations that make electrons heavier are left out."], "values": {"plasma_frequency_eV": 6.8, "rms_fermi_velocity_1e5_m_per_s": 5.9, "resistivity_times_mean_free_path_1e-16_ohm_m2": 6.61, "lowest_plasma_frequency_eV": 6.57, "highest_plasma_frequency_eV": 7.0, "resistivity_times_mean_free_path_along_best_axis_1e-16_ohm_m2": 5.78, "resistivity_times_mean_free_path_along_worst_axis_1e-16_ohm_m2": 7.22}, "structure": {"cell": {"a": 3.808, "b": 3.815, "c": 3.928}, "sites": [["V", "1a", 0, 0, 0], ["Mo", "1d", 0.5, 0, 0.5], ["Ru", "1g", 0, 0.5, 0.5], ["Pt", "1f", 0.5, 0.5, 0]], "relaxed_in": "r²SCAN", "starting_structure": "a calculated one from the Alexandria database"}, "ground_state": {"method": "r²SCAN", "program": "dft", "energy_above_hull_meV_per_atom": 61, "magnetic_order": "none"}, "notes_on_the_results": {"notes": ["The plasma frequency is 7.00 eV along c, 6.83 along b and 6.57 along a, with a root mean square of 6.80. On their own k-mesh, these sums have 0.73 states per eV and atom at the Fermi level.", "The resistivity times λ is 5.78 × 10⁻¹⁶ Ω m² along c, 7.03 along b and 7.22 along a, with a harmonic mean of 6.61."]}, "run_times": {"this_property": ["r²SCAN single point with band energies, 3 runs (4 atoms, 700 k-points): from 13 s (bands at 221 k-points) to 16 s (bands at 559 k-points) on 4 vCPUs (AMD EPYC), summing to 42 s.", "BoltzTraP2, band interpolation and Boltzmann transport, 2 runs (4 atoms, 7 bands): 10 s (221 irreducible k-points) and 13 s (559 irreducible k-points) on 4 vCPUs (AMD EPYC).", "Together these used 4.3 vCPU-minutes."]}}